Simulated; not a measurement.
{"formula": "Rb4RuO4", "space_group": "C2/m", "property": "Bader charges", "method": {"name": "r²SCAN, with Bader's analysis of the density", "program": "our DFT code", "known_error": "In our tests on over 100 crystals, our DFT code's and VASP's mean charges of an element differed by 0.01 e in the median, and by about 0.3 e at most, in perchlorates, where our DFT code's match a calculation with all the electrons."}, "notes": ["A Bader charge is not an oxidation state: in a salt it's usually smaller, and in an alloy it also counts how the atoms share the space.", "Our own script averages the atoms' charges, and gives any maximum of the density on a bond between two like atoms of a non-metal or metalloid to those atoms.", "The remaining notes are on the crystal's structure and ground state.", "r²SCAN can choose the wrong magnetic order, or give one to a crystal that really has none."], "caution": "The crystal's structure or ground state is in some doubt; see the notes after the results.", "structure": {"cell": {"a": 9.673, "b": 6.481, "c": 6.357, "beta": 106.44}, "sites": [["Rb", "4i", 0.1894, 0, 0.587], ["Rb", "4i", 0.3773, 0, 0.1424], ["Ru", "2a", 0, 0, 0], ["O", "8j", 0.1027, 0.2063, 0.1932]], "relaxed_in": "r²SCAN", "starting_structure": "a calculated one, made by putting other elements into a structure from the Materials Project or the Crystallography Open Database and relaxing it with the learned potential PET-OMat"}, "values": {"mean_charges_e": {"Rb": 0.82, "Ru": 1.42, "O": -1.17}, "mean_basin_volumes_Å3": {"Rb": 26.0, "Ru": 17.9, "O": 17.0}}, "ground_state": {"method": "r²SCAN", "program": "our DFT code", "energy_above_hull_meV_per_atom": 0, "magnetic_order": "antiferromagnetic", "kind_of_order_is_decided_in_this_method": false}, "notes_on_the_results": {"notes": ["The remaining notes are on the crystal's structure and ground state.", "The magnetic order is undecided, since the lowest states are too close to rank with confidence.", "The gap depends on the order: in r²SCAN and on the same k-points, another state, with a net moment of 2.0 μB per formula unit, has a gap that is 0.12 eV narrower.", "Without a U, the gap in r²SCAN of a compound with moments on an open d shell can be several times too narrow.", "The ground state leaves out spin–orbit coupling, which is strong on Ru, and can change or remove the moments, and with them the order and any gap."]}, "run_times": {"this_property": ["Our DFT code, r²SCAN single point with Bader charges (18 atoms, 96 k-points, spin-polarised): 34 s on 16 vCPUs (Intel Xeon)."]}}